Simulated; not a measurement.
{"formula": "Hf3ZrS8", "space_group": "R-3m", "property": "self-trapping of a carrier as a small polaron", "of": {"carrier": "hole"}, "method": {"name": "r²SCAN+rVV10 supercell at one k-point, searched from several distortions in PBEsol, with the carrier's self-interaction avoided by taking its energy from an orbital of the distorted, neutral cell and its forces from a run with a twentieth of it", "program": "VASP 6.6.1, with our DFT code for the permittivities", "known_error": "In 34 cases in oxides and halides, of which only three were free holes, it agreed with measurement on whether a carrier traps itself."}, "notes": ["A starting distortion around a single atom was calculated for S, and for no other element.", "The values leave out spin–orbit coupling.", "The remaining notes are on the crystal's structure and ground state.", "The gap in r²SCAN+rVV10 is typically 20 to 30% too narrow, by our tests."], "structure": {"cell": {"a": 7.289, "c": 18.011}, "sites": [["Hf", "9d", 0.5, 0, 0.5], ["Zr", "3b", 0, 0, 0.5], ["S", "6c", 0, 0, 0.2463], ["S", "18h", 0.1653, 0.8347, 0.0868]], "relaxed_in": "r²SCAN+rVV10", "starting_structure": "a calculated one from the Alexandria database"}, "values": {"trapping_energy_eV": 0.0}, "ground_state": {"method": "r²SCAN+rVV10", "program": "our DFT code", "energy_above_hull_meV_per_atom": 8, "magnetic_order": "none"}, "notes_on_the_results": {"notes": ["The supercell has 48 atoms, and its images lie 10.3 Å apart. In that cell, at one mean-value k-point, away from Γ, VASP relaxed five starting distortions with PBEsol, in which none bound the hole, and then the likeliest of them with r²SCAN+rVV10. In r²SCAN+rVV10, at that k-point, the undistorted cell's highest filled orbital is 96% on S, counting only what lies within spheres about the atoms.", "No self-trapped hole was found. From the likeliest starting structure it spread too far to count as localised in both functionals, even when the forces that it exerts on the atoms were artificially increased. So the trapping energy is given as 0. A large polaron, wider than the cell, isn't ruled out."]}, "run_times": {"this_property": ["Our DFT code, r²SCAN single point, 2 runs (12 atoms): 9 s (50 k-points) and 12 s (5×5×5 k-mesh) on 4 vCPUs (AMD EPYC).", "Our DFT code, r²SCAN single point with band energies, 2 runs (12 atoms, 50 k-points): 11 s (bands at 11 k-points) and 16 s (bands at 33 k-points) on 4 vCPUs (AMD EPYC).", "Our DFT code, r²SCAN DFPT Γ-point phonons, permittivity and Born charges with their ground state (12 atoms, 108 k-points, 6×6×6 k-mesh for the density and further k-points of its own for the field's response): 78 s on 16 vCPUs (AMD EPYC).", "pydefect, finite-size charge corrections, 5 runs: 3 to 4 s each on 4 vCPUs (AMD EPYC), summing to 16 s."]}}